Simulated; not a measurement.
{"formula": "ZnTa2O6", "space_group": "P4_2/mnm", "property": "point defect", "of": {"defect": "Ta on Zn's site"}, "method": {"name": "r²SCAN supercell at one k-point, searched from several starting structures in PBEsol, relaxed in VASP, given its energies by single points in our DFT code, corrected for its size, and set against HSE06's band edges", "program": "VASP 6.6.1 for the supercells' structures, with our DFT code for their energies, our DFT code for the band edges and the permittivity, and pydefect 0.10.1 for the correction", "known_error": "This sort of defect wasn't checked systematically, but donors' levels deeper than 0.1 eV were 0.4 eV from measured ones on average, and anion vacancies' 0.6 eV; formation energies were 0.5 eV off for Schottky and Frenkel pairs, nearly all in halides, and a like calculation of neutral oxygen vacancies was 0.8 eV off. All those tests but the oxygen vacancies' had VASP's energies for the supercells, and not our DFT code's. The cells weren't relaxed again in our DFT code, which would usually change the energies only slightly. A capture's relaxation and emission peak are more sensitive to that."}, "notes": ["Charges from +3 to −1 were calculated, in a supercell of 72 atoms whose images lie 9.5 Å apart. There, at one mean-value k-point, away from Γ, VASP relaxed 19 defect structures with PBEsol, and then, with r²SCAN, the best at each charge that the defect held. A relaxation stops, often at its first step in the second functional, once it is predicted to gain under 4 meV more in the first or 8 meV in the second, and that gain is counted. One that runs out of steps may have up to 50 meV left. The size correction (after Kumagai and Oba) uses a static permittivity of 38 to 40 by axis.", "Where Ta has a partly filled d or f shell, its levels are less sure, since r²SCAN misplaces such a shell.", "Only the nearest neighbours are listed, so longer bonds may be left out. In such a compound of Ta, HSE06's gap may be too wide as well as too narrow, and the levels' depths err with it. The edges' error also passes into the formation energies of charged states, and of those with a shallow or localised carrier.", "The remaining notes are on the crystal's structure and ground state.", "In a wide-gap oxide of Ti, V, Nb, Ta, Mo or W, the gap in r²SCAN is typically 0 to 15% below the measured edge of absorption, by our tests."], "caution": "Some of these results are doubtful; see the notes after them.", "values": {"host_band_gap_eV": 4.47, "stable_charges": null, "transition_levels": [{"charges": "+3/+2", "above_valence_band_eV": 3.65, "below_conduction_band_eV": 0.81, "kind": "electron localised at the defect"}, {"charges": "+2/-1", "above_valence_band_eV": null, "below_conduction_band_eV": null}], "formation_energy_with_fermi_level_at_valence_band_top_eV": {"+3": -9.93, "+2": -6.28, "+1": -1.97, "0": null, "-1": 6.02}, "formation_energy_with_fermi_level_in_mid_gap_eV": -3.23, "growth_for_these_energies": {"favours_the_defect": "most", "chemical_potentials_from_elements_at_0_K_eV": {"Ta": -2.2, "Zn": 0.0}, "in_equilibrium_with": ["elemental Zn", "solid Ta₂O₅ (structure by analogy)"]}, "opposite_growth": {"chemical_potentials_from_elements_at_0_K_eV": {"Ta": -8.13, "Zn": -2.21}, "in_equilibrium_with": ["O₂ gas at 1000 K and 1 bar", "solid Zn₃Ta₂O₈ from the Materials Project"], "adds_to_formation_energy_eV": 3.72}, "unpaired_electrons": {"+3": 0, "+2": 1, "-1": 0}, "capture_of_a_carrier": {"charge_before": 2, "captures": "hole", "zero_phonon_line_eV": 3.65, "relaxation_energy_eV": 1.07, "mean_phonon_energy_meV": 71, "huang_rhys_factor": 15.1, "classical_barrier_to_nonradiative_capture_eV": 1.56, "emission_peak_if_radiative_eV": 2.59, "emission_width_at_300_K_eV": 0.69}}, "structure": {"cell": {"a": 4.739, "c": 9.188}, "sites": [["Zn", "2a", 0, 0, 0], ["Ta", "4e", 0, 0, 0.332], ["O", "4f", 0.3109, 0.3109, 0], ["O", "8j", 0.2957, 0.2957, 0.323]], "relaxed_in": "r²SCAN", "starting_structure": "a calculated one from the Materials Cloud three-dimensional crystals database, as copied in the data set Massive Atomic Diversity"}, "ground_state": {"method": "r²SCAN", "program": "our DFT code", "energy_above_hull_meV_per_atom": 7, "magnetic_order": "none"}, "notes_on_the_results": {"notes": ["Aligned by the mean electrostatic potential, HSE06's valence-band top lies 0.72 eV below r²SCAN's, and its conduction-band bottom 0.33 eV above r²SCAN's, whose gap is 3.42 eV with the supercell's settings. These values leave out spin–orbit coupling, which narrows the ground state's gap by 0.02 eV. Unless it is said below, a deep level stays put while those edges move, so its depth changes by that edge's shift.", "The formation energies and levels are from single points in our DFT code with r²SCAN, at the same k-point, on the structures that VASP relaxed: the perfect cell's and the defect's at charges of +3, +2, +1, 0 and −1, and also as the trapped electron distorts it. The elements' energies are our DFT code's too, as the chemical potentials are. The structures, the spins, the orbitals that decide which states count and the relaxation that follows a capture are VASP's. So are r²SCAN's own gap and band edges above, and the energy by which the perfect crystal traps a carrier, which therefore compares only roughly with the energies here.", "At the level (+3/+2) the electron is localised on a pair of Ta that were 3.02 Å apart. Its energy is taken from the orbital that it fills, in the distorted cell with that orbital empty, since r²SCAN would spread it out, and moves with the conduction-band bottom from r²SCAN to HSE06. The level (+2/−1) isn't settled, since if the localised electron comes out too deep, it comes out too near the conduction band. The crossing (+3/−1) doesn't depend on that, and lies 3.99 eV above the valence-band top.", "At a charge of +3, it has 6 O at 1.98 to 2.02 Å, where Zn had 6 O at 2.08 to 2.13 Å. At a charge of −1, it has 6 O at 1.99 to 2.21 Å, where Zn had 6 O at 2.08 to 2.13 Å. At a charge of +2 the defect has the localised electron. It is shared by two Ta, which close from 3.02 to 2.86 Å and hold 44% and 29% of its orbital.", "At a charge of +2 the defect can capture a hole from the valence-band top, which frees 3.65 eV. The atoms then move, by 2.5 amu^½ Å in mass-weighted distance, and give 1.07 eV to phonons, so the emission peaks at 2.59 eV. Of that relaxation, 0.43 eV is the correction for the cell's size, mostly for the ions' polarisation beyond it. The motion and its forces are only those within the cell. By the forces that set off that motion, the phonons' mean energy is 71 meV, and so the Huang–Rhys factor is 15. That makes the band 0.65 eV wide at half its height in the cold, and 0.69 eV at 300 K. The two states' parabolas cross 1.6 eV up, which is the classical barrier to capture without light. Any error in HSE06's gap passes into these energies. Stiff modes rule the phonons' mean energy, so the Huang–Rhys factor is a lower bound. The hole is taken from its band's edge, though by this method it first traps itself in this crystal, by 0.40 eV, which would lower the zero-phonon line by as much. In our tests in GaN, this method's emission peaks were 0.15 to 0.9 eV too low.", "By this method an electron also traps itself in the perfect crystal, by 0.41 eV, so no more than the rest of its depth binds it to the defect.", "These numbers aren't settled, and are only for information. Counted from the valence-band top, the runs put the level (+2/−1) at 4.10 eV.", "O₂ is taken as no richer than at 1000 K and 1 bar, and all else is at 0 K. With the Fermi level near enough to the valence-band top its energy is below zero, so it would form until it had pushed the Fermi level back.", "At some charges this defect may be lower with a carrier that traps itself beside it, since such a trap wasn't sought at every charge. So the values that this is likeliest to change aren't given, and the others are for the structures that were found.", "The remaining notes are on the crystal's structure and ground state.", "The crystal lies 7 meV per atom above another structure of this formula, a measured one (COD 2002311) in space group Pbcn."]}, "run_times": {"this_property": ["Our DFT code, r²SCAN single point, 8 runs: from 10 s (18 atoms, 75 k-points) to 76 s (72 atoms, 1 k-point, spin-polarised) on 4 vCPUs, summing to 5.9 min.", "Our DFT code, HSE06 single point with band energies (18 atoms, 32 k-points, bands at 1 k-point): 25 s on 16 vCPUs (AMD EPYC).", "Our DFT code, r²SCAN single point with band energies, 2 runs (18 atoms, 108 k-points): 9 s (bands at 4 k-points) and 19 s (bands at 14 k-points) on 4 vCPUs.", "Our DFT code, r²SCAN DFPT Γ-point phonons, permittivity and Born charges with their ground state (18 atoms, 75 k-points, further k-points of its own for the field's response): 22 s on 16 vCPUs (AMD EPYC).", "pydefect, finite-size charge corrections, 28 runs: 2 to 5 s each on 4 vCPUs, summing to 88 s.", "Its runs, timed or not, include those on the perfect crystal, and any on an element, but not those behind its hull of competing phases."]}}